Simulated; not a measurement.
{"formula": "Ca2Sb2O6(O2)", "space_group": "P-1", "property": "orbital make-up of the electronic states", "method": {"name": "r²SCAN, with Löwdin's projections of the states", "program": "our DFT code", "known_error": "In our tests on 61 crystals, our DFT code and VASP agreed within 0.05 eV on a centre and 1 point on a share nine times in ten, but another choice of orbitals often changes a share by 10 to 60% of itself, and typically moves a centre by 0.1 eV, or by 0.3 for an early metal's d and 0.7 for a metal's p."}, "notes": ["Our DFT code projects the states on free atoms' orbitals, made orthogonal by Löwdin's method, and our own script averages over energy, so counts and shares are approximate.", "A shell's centre is the mean energy of the middle 80% of its filled states, over all its element's atoms, and its marks are the means around their 10% and 90% points. Its count includes its share of the bonds, so a formally empty shell has one too.", "What a shell has below the lowest energy that is counted, as in the 2s bands of N, O and F, is left out, so its count can be short.", "Energies are from the valence-band top, and states are counted down to −12 eV, or −17 for Sb 5s. A shell may have gaps between its marks, so its centre is a mean and needn't be a level. Weight in a distant band can pull a mark far out, and the centre too.", "The shares of the highest filled and the lowest empty state are means over any states that are degenerate with them. Those within 0.3 eV can differ, since a flatter band nearby can outweigh that state.", "The rest of the states lies in shells that aren't named, such as most elements' outer s, or in no orbital, as between the atoms. At the lowest empty state it is so large that the named shells are a poor description. Most metals' empty p shells aren't projected on, so their neighbours' counts and shares take in part of that weight.", "The empty d shell of Ca is projected on for the shares, and not for the counts.", "The d shell of Ca is wide enough to take in part of the neighbours' states, so its weight in the filled states can be too high.", "These states are calculated without spin–orbit coupling, which would split Sb 5p.", "The remaining notes are on the crystal's structure and ground state.", "The gap in r²SCAN is typically 20 to 30% too narrow, by our tests."], "structure": {"cell": {"a": 5.225, "b": 5.551, "c": 6.236, "alpha": 74.04, "beta": 78.94, "gamma": 84.54}, "sites": [["Ca", "2i", 0.2105, 0.4212, 0.2657], ["Sb", "2i", 0.272, 0.0684, 0.8563], ["O", "2i", 0.0163, 0.1564, 0.1148], ["O", "2i", 0.169, 0.3573, 0.644], ["O", "2i", 0.4564, 0.7675, 0.0469], ["O", "2i", 0.4854, 0.0663, 0.3856]], "relaxed_in": "r²SCAN", "starting_structure": "a calculated one from the Alexandria database"}, "values": {"filled_shells": {"Sb 5s": {"electrons_per_atom": 0.7, "centre_eV": -8.12, "lower_mark_eV": -9.7, "upper_mark_eV": -5.9}, "Sb 5p": {"electrons_per_atom": 1.1, "centre_eV": -4.73, "lower_mark_eV": -6.3, "upper_mark_eV": -2.6}, "O 2p": {"electrons_per_atom": 5.0, "centre_eV": -2.63, "lower_mark_eV": -6.1, "upper_mark_eV": -0.8}}, "shares_within_0.3_eV_of_the_valence_band_top_percent": {"O 2p": 96, "Ca 3d": 1, "Sb 5p": 1, "the rest": 2}, "shares_within_0.3_eV_of_the_conduction_band_bottom_percent": {"O 2p": 33, "Sb 5s": 28, "Ca 3d": 2, "Sb 5p": 1, "the rest": 35}, "shares_of_the_highest_filled_state_percent": {"O 2p": 97, "Ca 3d": 1, "the rest": 1}, "shares_of_the_lowest_empty_state_percent": {"Sb 5s": 24, "O 2p": 24, "Ca 3d": 1, "the rest": 52}}, "ground_state": {"method": "r²SCAN", "program": "our DFT code", "energy_above_hull_meV_per_atom": 119, "magnetic_order": "none"}, "run_times": {"this_property": ["Our DFT code, r²SCAN single point with density of states, 2 runs (12 atoms, 5×5×5 k-mesh, 1,210-point k-mesh for the density of states): 32 to 33 s each on 16 vCPUs (AMD EPYC).", "Of these, the runs added for the analysis of the shells (methods run: r²SCAN) used 8.5 vCPU-minutes.", "Of these, the runs added for the analysis of the band edges (methods run: r²SCAN) used 8.8 vCPU-minutes.", "A calculation may also rest on runs that weren't added for it."]}}